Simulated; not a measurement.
{"formula": "Tl6SeI4", "space_group": "P4/mnc", "property": "an insulator's quasiparticle gap, as photoemission measures it", "method": {"name": "a repeat of G₀W₀, starting from the crystal as relaxed in r²SCAN+rVV10", "program": "VASP 6.6.1", "settings": {"start": "r²SCAN"}, "as_run": ["VASP couldn't repeat G₀W₀ from r²SCAN. Its runs for the basis gave no result. GW on this cell needed more memory than we give it."], "the_first_calculation_in_general": "One step of many-body perturbation theory corrects a starting functional's band edges for screened exchange and correlation. Excitons, phonons and spin–orbit coupling, which usually lower absorption edges, are left out. Started from r²SCAN it averaged 0.1 eV above 24 simple solids' measured gaps, and started from HSE06 0.3, scattering by 0.2. From r²SCAN, shallow filled d levels left gaps too narrow, by 1.4 eV in CuCl and 0.5 in ZnO, probably partly because our basis is incomplete. Our DFT code calculates the quasiparticle levels. Our own scripts extrapolate them in plane waves and k-points, interpolate the corrections onto the crystal's denser bands, and for heavy atoms may estimate spin–orbit coupling from its effect in r²SCAN."}, "structure": {"cell": {"a": 9.126, "c": 9.696}, "sites": [["Tl", "4e", 0, 0, 0.3064], ["Tl", "8h", 0.1106, 0.3181, 0], ["Se", "2a", 0, 0, 0], ["I", "8g", 0.1632, 0.6632, 0.25]], "relaxed_in": "r²SCAN+rVV10", "starting_structure": "a measured one from the Crystallography Open Database"}, "values": {}, "notes_on_the_results": {"notes": ["VASP couldn't repeat G₀W₀ from r²SCAN. Its runs for the basis gave no result. GW on this cell needed more memory than we give it.", "On its main run's k-points VASP gives 2.08 eV and our DFT code 2.08. VASP's figure is set aside, since the two codes' PAW files differ in so small a basis."]}, "run_times": {"this_calculation": ["VASP, G₀W₀@r²SCAN quasiparticle energies with their ground state (22 atoms, 1 k-point, 2,100 bands, 100 eV screening cutoff): 31 min on 60 vCPUs (AMD EPYC).", "VASP, G₀W₀@r²SCAN quasiparticle energies with their ground state, out of memory (22 atoms, 1 k-point, 165 eV screening cutoff): 5.2 min on 60 vCPUs (Intel Xeon).", "Together these used 36 vCPU-hours."]}}